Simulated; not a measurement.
{"formula": "Cs2HgSiF6", "space_group": "Fm-3m", "property": "band gap", "method": {"name": "HSE06, without phonons or spin–orbit coupling, but for the values that name the coupling", "program": "dft"}, "notes": ["HSE06's band edges were sought on its k-mesh, at points where the ground state's bands lie at or near their edges, and where its own levels pointed to a narrower gap. So a place that symmetry doesn't fix is usually taken from those bands, and is only rough.", "The change that spin–orbit coupling makes to the gap is from HSE06 made self-consistent with it.", "Coordinates of k are in the reciprocal axes of the conventional cell."], "structure": {"cell": {"a": 9.345}, "sites": [["Cs", "8c", 0.25, 0.25, 0.25], ["Hg", "4a", 0, 0, 0], ["Si", "4b", 0.5, 0.5, 0.5], ["F", "24e", 0.3184, 0, 0]], "relaxed_in": "r²SCAN", "starting_structure": "a calculated one from the Alexandria database"}, "values": {"band_gap_eV": 5.61, "gap_type": "indirect", "valence_top_at": "X", "conduction_bottom_at": "near k = (0.57, 0, 0)", "least_direct_gap_eV": 5.7, "least_direct_gap_at": "near k = (0.76, 0, 0)", "band_gap_with_spin_orbit_eV": 5.46, "least_direct_gap_with_spin_orbit_eV": 5.57}, "ground_state": {"method": "r²SCAN", "program": "dft", "energy_above_hull_meV_per_atom": 72, "band_gap_eV": 5.21, "band_gap_with_spin_orbit_eV": 5.02, "magnetic_order": "none"}, "notes_on_the_results": {"notes": ["At their nearest, the two edges' k-points lie 0.29 Å⁻¹ apart."], "on_the_method": {"known_error": "In our tests on ten ionic halides to which it gave 4 to 6 eV, HSE06 was 1.1 to 2.6 eV narrower than the measured band gap."}}, "run_times": {"this_property": ["HSE06 single point with band energies, 3 runs (10 atoms): from 4 s (16 k-points, bands at 3 k-points) to 10 s (3×3×3 k-mesh, bands at 1 k-point) on 16 vCPUs, summing to 24 s.", "HSE06+SOC single point with band energies (10 atoms, 16 k-points, bands at 3 k-points): 55 s on 16 vCPUs (Intel Xeon).", "Together these used 21 vCPU-minutes."]}}